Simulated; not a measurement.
{"formula": "NiPt", "space_group": "P4/mmm", "property": "dilute substitutional solute", "of": {"solute": "Rh"}, "method": {"name": "r²SCAN supercell, relaxed in a fixed cell and corrected for its strain", "program": "dft", "known_error": "In pure non-magnetic metals, plain r²SCAN missed 22 measured heats of solution by 0.13 eV on average and up to 0.5, 32 changes of volume by 0.6 Å³ and up to 3.8, with transition metals' the worst, and 18 bindings with a vacancy by 0.07 eV and up to 0.2, and all three heats at saturation were 0.3 to 0.7 eV too high; no compound was checked; no magnet was checked in this functional."}, "notes": ["Those differ slightly, which adds to the error of any difference between the runs, and can by itself fail a check.", "One atom of Rh took the place of one of Pt or Ni in a ferromagnetic supercell of 64 atoms that repeats every 10.5 Å, and the atoms were relaxed in the fixed cell. Each of two unlike sites was calculated.", "No site between the atoms was calculated. Each relaxation kept its starting symmetry, so a lower form with less would have been missed. Zero-point motion and the entropy of vibrations are left out.", "The values leave out spin–orbit coupling.", "The remaining notes are on the crystal's structure and ground state.", "r²SCAN can give a metal moments that are too large, or that the real one lacks, and can choose the wrong order."], "caution": "The crystal's structure or ground state is in some doubt; see the notes after the results.", "structure": {"cell": {"a": 2.71, "c": 3.572}, "sites": [["Ni", "1a", 0, 0, 0], ["Pt", "1d", 0.5, 0.5, 0.5]], "relaxed_in": "r²SCAN", "starting_structure": "a calculated one from the Materials Project"}, "values": {"replaces": "Pt", "heat_of_solution_from_its_element_eV": 0.06, "chemical_potential_of_the_replaced_atom_for_that_heat_from_its_element_eV": -0.22, "heat_of_solution_at_saturation_eV": 0.06, "change_of_volume_Å3_per_solute_atom": -1.3, "solute_moment_μB": 1.0}, "ground_state": {"method": "r²SCAN", "program": "dft", "energy_above_hull_meV_per_atom": 0, "magnetic_order": "ferromagnetic"}, "notes_on_the_results": {"notes": ["Its heat of solution on Pt is 0.06 eV, counted from fcc Rh (space group Fm-3m). That is for the growth of the host that favours the solute most, with a chemical potential, counted from the element at 0 K, of −0.22 eV for Pt, in equilibrium with solid Ni₃Pt from the Materials Project. It would be 0.17 eV on Ni, in the growth that favours each. So those differences aren't site preferences. In a growth in which the host is poorest in Pt, the Rh prefers the site of Pt to that of Ni by 0.22 eV. In a growth in which the host is poorest in Ni, the Rh prefers the site of Ni to that of Pt by 0.00 eV. None of the compounds of Rh that were calculated would form first in that growth, so the heat at saturation is the same. The higher that is, the less dissolves.", "Relaxing moves the nearest atoms: 8 Ni by 0.02 Å inwards on average; 4 Pt by 0.03 Å inwards on average. By the cell's stress and the host's bulk modulus, each atom of Rh would shrink the crystal by 1.3 Å³, or 10% of a mean atom's volume. The Rh has a moment of 0.97 μB, along the host's. It changes the crystal's net moment by +0.74 μB.", "The remaining notes are on the crystal's structure and ground state.", "Learned potentials relaxed some other structures of this formula and put them higher, and DFT didn't calculate them, so one may still be lower."]}, "run_times": {"this_property": ["Choice of a supercell: 3 s on 16 vCPUs (Intel Xeon).", "r²SCAN single point, 3 runs (2 atoms, 6,144 k-points, spin-polarised): 10 to 19 s each on 4 vCPUs (AMD EPYC), summing to 46 s.", "r²SCAN single point, 5 runs (64 atoms, spin-polarised): from 74 s (3×3×3 k-mesh) to 8.4 min (192 k-points) on 16 vCPUs (AMD EPYC), summing to 24 min.", "r²SCAN relaxation in a fixed cell, 4 runs (64 atoms, 3×3×3 k-mesh, spin-polarised): from 1.8 min (4 steps) to 3.1 min (9 steps) on 16 vCPUs (AMD EPYC), summing to 9.1 min.", "r²SCAN single point, 2 runs (64 atoms, 3×3×3 k-mesh, spin-polarised): 4.8 to 9.2 min each on 16 vCPUs (AMD EPYC).", "Together these used 13 vCPU-hours.", "Its runs, timed or not, include those on the perfect crystal, but not any shared ones behind its elements' energies and its competing phases."]}}